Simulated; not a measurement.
{"formula": "Nd3NS3", "space_group": "Pnma", "property": "electronic permittivity and Born charges", "method": {"name": "HSE06 perturbation theory, with the ions held, on the structure from r²SCAN", "program": "our DFT code", "known_error": "In our tests of HSE06 on 19 crystals without moments, the electronic permittivity was typically 2% from the measured one, and at worst 35% too low, but no tested crystal had 4f in the core."}, "notes": ["The structure's stability wasn't tested in HSE06.", "The remaining notes are on the crystal's structure and ground state.", "Nd is calculated as trivalent, with its 4f electrons held in the core, so their moment and levels are left out. Its PAW file is pslibrary's, regenerated with an added f projector that was set by agreement with VASP.", "The gap in r²SCAN is typically 20 to 30% too narrow, by our tests."], "caution": "Some of these results are doubtful; see the notes after them.", "values": {"electronic_permittivity": null, "refractive_index": null, "principal_refractive_indices": null, "birefringence": null, "reflectance_below_the_gap": null, "electronic_polarisability_Å3_per_formula_unit": null, "electronic_permittivity_tensor": null, "born_charges_e": null}, "structure": {"cell": {"a": 12.288, "b": 4.025, "c": 13.175}, "sites": [["Nd", "4c", 0.0432, 0.25, 0.148], ["Nd", "4c", 0.0788, 0.25, 0.6285], ["Nd", "4c", 0.2191, 0.25, 0.8651], ["N", "4c", 0.0434, 0.25, 0.798], ["S", "4c", 0.085, 0.25, 0.3939], ["S", "4c", 0.2719, 0.25, 0.1958], ["S", "4c", 0.3633, 0.25, 0.4946]], "relaxed_in": "r²SCAN", "starting_structure": "a calculated one from the Materials Project"}, "ground_state": {"method": "r²SCAN", "program": "our DFT code", "energy_above_hull_meV_per_atom": 0, "magnetic_order_without_4f_moments": "none"}, "notes_on_the_results": {"notes": ["The numbers that follow are only as calculated, and are too unsure to count as results. The response to a field didn't converge with the k-points of our usual mesh, and a run on a finer one gave no result.", "Electronic permittivity ε∞, with the ions held: 5.98 along a, 6.12 along b and 5.87 along c, with a mean of 5.99. Well below the gap and above the vibrations, the mean gives a refractive index of 2.448, and the birefringence is 0.052.", "Born charges in e, as means over directions, with their range over an element's sites: Nd +3.87 to +3.99, N −3.75, S −2.75 to −2.63."]}, "run_times": {"this_property": ["Our DFT code, HSE06 single point (28 atoms, 6 k-points): 2.5 min on 16 vCPUs (Intel Xeon).", "Our DFT code, HSE06 DFPT permittivity and Born charges with their ground state (28 atoms, 6 k-points): 17 min on 32 vCPUs (AMD EPYC).", "Our DFT code, r²SCAN DFPT permittivity and Born charges with their ground state, 2 runs (28 atoms): 83 s (6 k-points) and 13 min (24 k-points, 160-point k-mesh for the field's response in a reduced basis) on 16 vCPUs (AMD EPYC).", "Our DFT code, HSE06 DFPT permittivity and Born charges with their ground state, unfinished (28 atoms, 32 k-points): 10 h on 32 vCPUs (AMD EPYC).", "Together these used 333 vCPU-hours."]}}